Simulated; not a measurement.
{"formula": "Mg3Zn9Al2", "space_group": "Immm", "property": "optical response and colour of a metal", "method": {"name": "r²SCAN", "program": "dft", "known_error": "In our tests on 21 metals, its reflectance near 633 nm missed the measured one by 4 percentage points in the median, but by 19 to 28 in copper, TiN and AuAl₂, and in an earlier test by 38 in VN."}, "notes": ["The spectrum is that of independent particles, without local fields or spin–orbit coupling. The free electrons' damping isn't calculated, but taken as 0.1 eV. The transitions between bands are smeared by 0.1 eV, and their lifetimes, which would smooth peaks and dips, are left out.", "A reflectance is a flat surface's at normal incidence, and the colour is that of its mirror reflection in daylight. They and ε are means over polarisations. The film is free-standing and has that mean ε, and the sunlight is AM1.5G. The sphere is far smaller than the wavelength, and a value for a range is a mean over photon energy. The dip is the lowest clear local minimum from 390 to 750 nm, and its place is only rough.", "The lowest plasmon is taken as the first energy at which ε₁ rises through zero with an ε₂ under 2, or under 5 if that zero is sharp. The strongest peak of energy loss can lie far higher. Over 8 eV ε₁ often grazes zero, so the plasmon can be many eV wide, and another zero could have counted. Its energy hasn't been tested against measurement."], "values": {"unscreened_plasma_energy_of_free_electrons_eV": 6.7, "least_unscreened_plasma_energy_over_polarisations_eV": 6.38, "polarisation_of_plasmon_and_onset": "along a", "lowest_plasmon_eV": 12.54, "interband_onset_eV": null, "reflectance_percent": {"450 nm": 79, "550 nm": 78, "633 nm": 72, "650 nm": 71}, "permittivity_at_633_nm": {"ε1": -18, "ε2": 37}, "dip_in_reflectance": {"wavelength_nm": 690, "reflectance_percent": 70}, "interband_ε2": {"0.5 eV": 91, "0.75 eV": 91, "1 eV": 61, "1.25 eV": 42, "1.5 eV": 37, "2 eV": 36, "3 eV": 12, "5 eV": 1.9}, "plasmonic_quality_−ε1/ε2_at_633_nm": 0.48, "colour_CIELAB": {"L*": 90, "a*": -2, "b*": -2, "C*": 3}, "sunlight_absorbed_by_an_opaque_piece_percent": 22, "daylight_through_a_10_nm_film_percent": 10, "width_of_hyperbolic_range_eV": 0.0, "absorption_of_a_small_sphere_in_water_um2_per_um3": {"400 to 700 nm": 6.6, "700 to 1350 nm": 2.7}, "mean_interband_ε2_from_800_to_2500_nm": 64}, "structure": {"cell": {"a": 4.18, "b": 9.138, "c": 12.098}, "sites": [["Mg", "2a", 0, 0, 0], ["Mg", "4i", 0, 0, 0.2857], ["Zn", "2d", 0.5, 0, 0.5], ["Zn", "8l", 0, 0.2797, 0.1355], ["Zn", "8l", 0, 0.3656, 0.3404], ["Al", "4h", 0, 0.1764, 0.5]], "relaxed_in": "r²SCAN", "starting_structure": "a calculated one from the Alexandria database"}, "ground_state": {"method": "r²SCAN", "program": "dft", "energy_above_hull_meV_per_atom": 73, "magnetic_order": "none"}, "notes_on_the_results": {"notes": ["The free electrons' plasma energy is 6.70 eV (7.2 along a, 6.4 along b and 6.4 along c). The plasmon is given for light polarised along a, where the crystal conducts best. That polarisation's ε₁ first rises through zero at 1.91 eV, but with an ε₂ of 34 that is too damped to count as a plasmon. The lowest zero that is sharp, or has little loss, is the plasmon at 12.54 eV.", "For light polarised along a, the ε₂ of the transitions between bands is already over 1 at 0.3 eV, the lowest energy that is looked at, so no onset is given. A clear window, in which it stays under 1 just above the plasmon, is looked for only where the plasmon lies under 5 eV.", "At 633 nm, by axis, ε is 0.08 + 38i along a, −34 + 32i along b and −20 + 40i along c. Depending on the polarisation, it reflects 63% along a, 81% along b and 73% along c, a contrast of 17 points by the unrounded values.", "The absorption of a small sphere of it in water has no strong, clear peak between 0.5 and 5 eV, but rises to 79 μm² per μm³ by 5 eV. The sphere's plasmon needs ε₁ near −3.5 and a small ε₂."]}, "run_times": {"this_property": ["r²SCAN single point with independent-particle optics (14 atoms, 288 k-points, 144-point k-mesh for the optics, 143 bands, k·p interpolation between the k-points): 2.1 min on 4 vCPUs (AMD EPYC)."]}}